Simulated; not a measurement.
{"formula": "FrNa2AsS4", "space_group": "I-42m", "property": "spin–orbit splittings at the band edges", "method": {"name": "r²SCAN with spin–orbit coupling", "program": "dft", "known_error": "In our tests on 11 semiconductors with no atom heavier than tellurium, r²SCAN's split-off energies were typically 5% under the measured ones (in Carrier and Wei, arXiv:cond-mat/0403409), while its gaps are usually too narrow, and its spin splittings have had only one test against measurement (Sakano et al., arXiv:1205.3005)."}, "notes": ["The bands, and so the gap, were made self-consistent with spin–orbit coupling, with no atom moved.", "Coordinates of k are in the reciprocal axes of the conventional cell.", "The remaining notes are on the crystal's structure and ground state.", "Nearly all the compounds of Fr from which the hull is built are copies of like elements' compounds, so a missing competing phase is likelier than usual.", "The gap in r²SCAN+rVV10 is typically 20 to 30% too narrow, by our tests."], "values": {"r²SCAN_gap_without_the_coupling_eV": 2.41, "r²SCAN_gap_with_the_coupling_eV": 2.38, "valence_top_at": "near k = (0.46, 0.46, 0)", "conduction_bottom_at": "zone-boundary point k = (0, 0, 1)", "valence_spin_splitting_meV": 8, "valence_spin_splitting_coefficient_α_eV_Å": 0.08, "conduction_spin_splitting_meV": 0, "conduction_spin_splitting_coefficient_α_eV_Å": "under 0.05"}, "structure": {"cell": {"a": 7.202, "c": 8.779}, "sites": [["Fr", "2a", 0, 0, 0], ["Na", "4d", 0, 0.5, 0.25], ["As", "2b", 0, 0, 0.5], ["S", "8i", 0.1764, 0.1764, 0.3606]], "relaxed_in": "r²SCAN+rVV10", "starting_structure": "a guess, made by putting other elements into another crystal's structure, with its cell estimated from like compounds, by learned potentials and a fit to DFT's volumes"}, "ground_state": {"method": "r²SCAN+rVV10", "program": "dft", "energy_above_hull_meV_per_atom": 30, "magnetic_order": "none"}, "notes_on_the_results": {"notes": ["Without the coupling, neither edge is a threefold level that lies clear of the other bands, so no split-off energy is given.", "Spins at the valence edge: the band's two branches lie 8.0 meV apart. The edge lies 0.051 Å⁻¹ from the zone-boundary point k = (0.5, 0.5, 0), where time reversal makes them meet, and 1.9 meV higher than the band there. Near that point they part by 2αk, with a linear coefficient α of 0.08 eV Å along [1 1 0], 0.06 along [1 −1 0], and next to nothing at right angles to both. The spins turn the opposite way to k as k goes round the point, in Dresselhaus's pattern. Their component along any one axis makes up at most 66% of their squared length, with each direction of k weighted by its splitting squared. The points that are equivalent to it, or nearly, have other axes, and over them all the share is 50%. Rashba's pattern makes up 2% of the spins' squared length, with the same weights.", "Spins at the conduction edge: the band's two branches lie within 1 meV of each other. Near the zone-boundary point k = (0, 0, 1) they have no splitting that is linear in k, or one with a coefficient under 0.05 eV Å. The fit gives about 0.011, which is too small to be resolved here."]}, "run_times": {"this_property": ["r²SCAN single point, 2 runs (8 atoms): 10 s (75 k-points) and 18 s (192 k-points) on 4 vCPUs (Intel Xeon).", "r²SCAN single point with band energies, 2 runs (8 atoms, 75 k-points): 13 s (bands at 7 k-points) and 18 s (bands at 34 k-points) on 4 vCPUs (Intel Xeon).", "r²SCAN+SOC single point with band energies (8 atoms, 75 k-points, with a search for the band edges over many further k-points): 36 s on 16 vCPUs (AMD EPYC).", "Together these used 14 vCPU-minutes."]}}